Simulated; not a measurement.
{"formula": "YIn(BO3)2", "space_group": "R-3", "property": "surface energy and band edges", "of": {"face": "(0 0 0 1)", "termination": "half a plane of In, with BO3 at 1.28 Å beneath it as cut"}, "method": {"name": "r²SCAN on a slab, with HSE06 for the band edges that are marked so", "program": "dft", "known_error": "In our tests on ten faces, ionisation energies were on average 0.4 eV off in HSE06 and 0.8 in r²SCAN, and up to 1.1 and 1.7 too low (MgO), and seven faces' affinities 0.3 and 0.4 eV off on average, and up to 0.9 and 1.2; the surface energy is untested."}, "notes": ["The band edges are the crystal's own, and leave out the face's states in the gap.", "The cut leaves half of one plane on each side, and a face that ends in a whole plane can have very different values.", "The cut breaks 14.4 In–O (2.17 Å) bonds per nm², for the two new faces together.", "The slab is bare and stoichiometric. A learned potential (PET-OMat) chose its cut and starting positions, from which r²SCAN relaxed it, with its middle held. A reconstruction may have been missed.", "The remaining notes are on the crystal's structure and ground state.", "The gap in r²SCAN is typically 20 to 30% too narrow, by our tests."], "caution": "Some of these results are doubtful; see the notes after them.", "structure": {"cell": {"a": 4.903, "c": 16.107}, "sites": [["Y", "3a", 0, 0, 0], ["In", "3b", 0, 0, 0.5], ["B", "6c", 0, 0, 0.245], ["O", "18f", 0.0096, 0.2855, 0.2469]], "relaxed_in": "r²SCAN", "starting_structure": "a calculated one, made by putting other elements into a structure from the Materials Project or the Crystallography Open Database and relaxing it with the learned potential PET-OMat", "slab": {"atoms": 80, "thickness_A": 21.5, "surface_cell": {"a": 4.9, "b": 8.49, "gamma": 90.0}}}, "values": {"surface_energy_J_per_m2": 1.4, "ionisation_energy_eV": 6.57, "electron_affinity_eV": 1.88, "ionisation_energy_hse06_eV": 7.37, "electron_affinity_hse06_eV": 1.55, "gap_at_face_eV": 3.6, "empty_surface_states_below_conduction_bottom_eV": 1.09, "tensile_surface_stress_averaged_over_directions_N_per_m": -2.9, "outer_atoms_move_out_from_slab_middle_A": {"In": -1.27}}, "ground_state": {"method": "r²SCAN", "program": "dft", "energy_above_hull_meV_per_atom": 15, "magnetic_order": "none"}, "notes_on_the_results": {"notes": ["Relaxing moves In atoms by up to 1.3 Å, so the values are of a face that has rearranged, and may no longer end as it was cut."]}, "run_times": {"this_property": ["The learned potential PET-OMat, first guess at the structure, which DFT may not use (10 atoms): 7 s on 4 vCPUs (Intel Xeon).", "The learned potential PET-OMat, screening and relaxations of candidate slabs, 3 runs (at most 128 atoms): from 84 s (1 face) to 9.2 min (13 faces) on 16 vCPUs (Intel Xeon), summing to 12 min.", "r²SCAN relaxation in a fixed cell, 6 runs (cell with vacuum): from 13 s (30 atoms, 12 k-points, 6 steps) to 38 s (60 atoms, 8 k-points, 8 steps) on 16 vCPUs, summing to 2.6 min.", "r²SCAN single point, 8 runs: from 6 s (20 atoms, 75 k-points) to 25 s (60 atoms, 15 k-points, cell with vacuum) on 16 vCPUs (AMD EPYC), summing to 2.2 min.", "r²SCAN single point, 4 runs: from 7 s (10 atoms, 135 k-points) to 22 s (10 atoms, 140 k-points) on 4 vCPUs, summing to 64 s.", "r²SCAN single point with band energies, 3 runs (bands at 29 k-points, cell with vacuum): from 26 s (50 atoms, 20 k-points) to 55 s (80 atoms, 15 k-points) on 16 vCPUs, summing to 2.0 min.", "r²SCAN single point with band energies, 2 runs (10 atoms, bands at 1 k-point): 5 s (4×4×4 k-mesh) and 5 s (81 k-points) on 4 vCPUs.", "HSE06 single point (10 atoms, 4×4×4 k-mesh): 8 s on 16 vCPUs (AMD EPYC).", "HSE06 single point, 3 runs (6 k-points, cell with vacuum): from 27 s (30 atoms) to 54 s (60 atoms) on 16 vCPUs (AMD EPYC), summing to 2.0 min.", "Together these used 5.7 vCPU-hours.", "These runs were for 3 cuts of its faces together."]}}